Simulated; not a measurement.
{"material": "amorphous Si₆₇H₂₅C₈ at 2.216 g/cm³", "nominal_atomic_percent": {"C": 8.0, "H": 25.0, "Si": 67.0}, "how_its_cells_were_made": "Learned potentials (NEPs) cooled 6 melts of about 120 atoms (starting temperature 2100 to 3100 K) at 4.7 to 98 K/ps, at the stated density. Of several coolings of each, the amorphous one of lowest energy was annealed by the learned potential PET-MAD. The amorphous ones were 6 from NEP89. VASP, in r²SCAN+rVV10 without spin, then relaxed each glass's atoms at 0 K. Springs hindered gas molecules from forming while it was hot. The density is an input. So fast a quench leaves far more dangling bonds than a real film has, and the composition may really crystallise or unmix.", "caution": "Some of these results are doubtful; see the notes after them.", "remarks": ["Some of these results are doubtful; see the notes after them."], "cell": "Number 1 of 6. One cell's values scatter about the glass's.", "atoms_in_the_cell": {"C": 10, "H": 30, "Si": 81}, "structure": {"method": "A learned potential's quench, last relaxed in r²SCAN+rVV10 by our DFT code.", "cubic_cell_side_angstrom": 12.203, "positions_angstrom": {"C": [[0.76, 7.29, 1.73], [1.57, 11.2, 11.35], [6.76, 7.2, 3.5], [11.56, 9.79, 9.51], [8.54, 3.8, 5.2], [0.88, 5.21, 10.95], [0.37, 8.19, 0.59], [10.05, 5.35, 1.4], [9.8, 7.8, 3.41], [9.14, 4.98, 2.57]], "H": [[4.62, 1.62, 4.5], [11.47, 10.85, 9.74], [9.86, 8.0, 12.12], [11.67, 7.84, 0.09], [1.15, 8.23, 12.03], [10.5, 4.46, 0.95], [1.7, 10.21, 11.77], [0.25, 9.66, 8.9], [0.21, 9.43, 3.68], [11.43, 6.79, 10.03], [12.12, 2.73, 2.14], [12.16, 5.46, 11.48], [0.65, 5.18, 9.89], [10.86, 6.01, 1.71], [0.7, 6.23, 1.43], [9.92, 8.12, 2.37], [10.74, 7.34, 3.73], [1.61, 6.0, 11.13], [0.44, 7.86, 8.05], [6.86, 8.12, 4.1], [1.37, 11.12, 10.29], [8.16, 8.82, 5.34], [1.64, 3.69, 0.86], [9.5, 5.86, 0.6], [0.11, 7.41, 2.59], [1.69, 8.52, 10.2], [2.49, 11.77, 11.5], [11.89, 6.01, 4.42], [11.71, 9.24, 10.44], [0.18, 9.21, 0.94]], "Si": [[0.2, 12.06, 0.05], [0.85, 10.73, 4.05], [9.69, 0.34, 10.26], [8.7, 5.6, 5.8], [3.56, 5.28, 8.66], [4.46, 10.89, 2.5], [3.42, 8.13, 4.34], [7.84, 11.57, 6.92], [3.59, 7.5, 7.92], [2.16, 1.87, 4.19], [5.61, 4.5, 7.76], [6.23, 8.22, 9.94], [10.51, 2.84, 7.97], [6.07, 1.28, 4.46], [1.0, 0.18, 7.64], [6.39, 5.57, 0.75], [10.75, 6.03, 6.98], [9.84, 3.74, 3.82], [2.33, 1.85, 6.56], [1.99, 3.9, 7.57], [6.14, 0.87, 9.95], [10.09, 9.13, 8.53], [4.25, 2.1, 0.74], [7.43, 9.55, 1.15], [8.39, 5.79, 9.49], [3.4, 2.49, 10.8], [9.36, 9.23, 4.52], [0.08, 1.64, 3.15], [8.52, 6.47, 3.64], [3.92, 0.7, 9.37], [11.85, 11.55, 5.94], [2.54, 7.47, 2.29], [6.22, 7.67, 1.76], [12.02, 4.15, 6.83], [3.14, 10.41, 4.54], [4.1, 11.09, 6.53], [1.05, 12.07, 2.14], [8.23, 10.68, 3.02], [8.92, 3.58, 9.51], [5.17, 6.49, 4.19], [11.59, 1.14, 9.11], [9.62, 2.41, 11.37], [11.97, 4.51, 4.49], [8.2, 9.44, 9.85], [6.17, 10.07, 6.27], [2.81, 4.84, 5.62], [7.82, 11.63, 9.25], [6.45, 5.95, 10.69], [6.74, 1.39, 6.75], [4.15, 8.73, 1.29], [10.31, 6.9, 9.07], [9.21, 0.22, 1.83], [5.85, 8.06, 7.58], [11.96, 1.98, 11.29], [7.22, 6.15, 7.51], [2.79, 11.06, 8.45], [5.76, 11.05, 0.39], [1.44, 3.54, 11.58], [3.23, 0.7, 2.36], [9.71, 0.32, 5.68], [4.43, 1.12, 7.14], [4.36, 4.45, 0.78], [10.86, 9.5, 6.32], [0.11, 7.69, 6.6], [6.23, 11.16, 4.05], [4.44, 4.62, 10.64], [1.92, 4.12, 3.65], [10.08, 1.38, 3.62], [3.55, 5.46, 2.65], [10.24, 11.34, 0.0], [8.11, 2.05, 0.91], [9.19, 9.31, 11.92], [5.15, 4.56, 5.48], [6.88, 3.46, 4.22], [7.6, 4.07, 2.03], [6.83, 2.75, 8.75], [8.89, 2.41, 6.39], [6.21, 1.1, 0.03], [4.65, 9.4, 11.23], [2.95, 9.02, 9.59], [2.29, 7.11, 6.01]]}}, "density": {"method": "It's an input.", "g_per_cm3": 2.22}, "pressure": {"method": "The static pressure at that density, in r²SCAN+rVV10 by our DFT code.", "known_error": "It was within 1.5 GPa of VASP's in 19 films. It depends on the quench, and isn't a prediction of a deposited film's stress.", "gpa": 3.7}, "thermal_conductivity": {"method": "Calculated by the harmonic theory of Allen and Feldman, in r²SCAN+rVV10 without spin, by our plane-wave PAW DFT code. That relaxed the cell's atoms again at its volume, to 0.003 eV/Å, and found its force constants by perturbation theory, at 500 eV and the k-point (¼, ¼, ¼). They were interpolated to 4×4×4 wavevectors. The long-ranged forces of the Born charges are left out in this cell, where the filled and empty levels at that k-point, which may be a defect's, lie within 0.5 eV, and the levels there are smeared by 0.05 eV. A mode's diffusivity sums its couplings to the others by the heat flux, and we gave that sum's delta function a Gaussian's standard deviation of 1.2 meV, which is four spacings of the lower half of the modes. The modes have Bose–Einstein statistics, and the structure is frozen at every temperature. Anharmonicity, the long free paths of sound waves, any electrons' heat and a film's interfaces are left out.", "known_error": "It failed its check, and can read far too low. For 17 films of silicon nitride, silicon and carbon at room temperature, it gave a median 0.7 of the measured value, and 0.4 to 1.0 for eight in ten. It told them apart no better than one constant does. Hydrogenated silicon came out at a third of the measured value, and a bulk diamond-like carbon at under a tenth. Three carbon films read 0.8 to 1.5 at room temperature, and 0.4 to 0.9 at 100 K.", "cautions": ["Some of these results are doubtful; see the notes after them."], "at_300_k_w_per_m_k": 0.638, "along_x_y_and_z_at_300_k_w_per_m_k": [0.673, 0.62, 0.621], "by_temperature_w_per_m_k": {"100 K": 0.385, "150 K": 0.501, "200 K": 0.57, "250 K": 0.612, "300 K": 0.638, "400 K": 0.668, "500 K": 0.684, "600 K": 0.693}, "notes_on_the_results": {"cautions": ["In this cell, halving or doubling the Gaussian changes the value at 100 K by 13%."]}}, "notes_on_the_results": {"caution": ["Some or all of this glass's cells have partly unmixed, into domains about as wide as a cell. So the values can depend on the cell's size, and needn't be a uniform glass's."], "remarks": ["The cells together hold free molecules, which a real film might lose: 1 C2H6, 7 CH4."]}, "run_times": ["r²SCAN+rVV10 relaxation, perturbation theory and Allen–Feldman sums in our DFT code (121 atoms): 1,594 s on 16 vCPUs (AMD EPYC)."]}